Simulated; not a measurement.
{"formula": "RbSrScF6", "space_group": "Imma", "property": "refractive index and optical absorption", "method": {"name": "r²SCAN by independent particles, moved to HSE06's gap, without excitons, local fields, phonons or spin–orbit coupling", "program": "dft", "known_error": "In our tests on 54 crystals with direct gaps over 1.2 eV, it missed the refractive index measured below the gap by 3% on average, while Abbe numbers were about a quarter too high, and absorption near the edge was often only half the measured."}, "notes": ["The onsets rest on HSE06's gap, which is too narrow in such halides, and leave out excitons, which lower a real edge and so take back part of that error. In our tests on five, that gap lay from 1.5 eV under the measured edge of absorption to 0.3 above it.", "The remaining notes are on the crystal's structure and ground state.", "The gap of a halide in r²SCAN is typically 25 to 35% too narrow, by our tests."], "values": {"refractive_index_at_long_wavelengths": 1.43, "electronic_permittivity": 2.05, "refractive_index_at_589_nm": 1.44, "refractive_index_at_589_nm_by_polarisation": {"along a": 1.42, "along b": 1.45, "along c": 1.45}, "birefringence_at_long_wavelengths": 0.032, "birefringence_at_589_nm": 0.034, "abbe_number": 89, "onset_of_direct_absorption_at_1_per_μm_eV": 8.52, "onset_above_band_gap_eV": 0.19, "onset_of_direct_absorption_at_10_per_μm_eV": 9.24, "direct_absorption_at_589_nm_per_μm": 0, "efficiency_of_an_ideal_solar_cell_0.5_μm_thick_by_direct_absorption_percent": 0.0}, "structure": {"cell": {"a": 7.651, "b": 7.917, "c": 10.476}, "sites": [["Rb", "4e", 0, 0.25, 0.5973], ["Sr", "4a", 0, 0, 0], ["Sc", "4c", 0.25, 0.25, 0.25], ["F", "4e", 0, 0.25, 0.1794], ["F", "4e", 0, 0.25, 0.8778], ["F", "16j", 0.216, 0.0729, 0.382]], "relaxed_in": "r²SCAN", "starting_structure": "a calculated one from the Alexandria database"}, "ground_state": {"method": "r²SCAN", "program": "dft", "energy_above_hull_meV_per_atom": 69, "magnetic_order": "none"}, "notes_on_the_results": {"notes": ["Every transition is moved up by 1.56 eV, which makes the least direct gap 8.33 eV, as in HSE06. That is also its band gap.", "The transition across r²SCAN's least direct gap, at Γ, is weak: its Kane energy 2|p|²/m is 0.13 eV, as a mean over polarisations (0.00 along a, 0.39 along b and 0.00 along c). The first transition at that point whose mean Kane energy is 1 eV or more lies 0.80 eV higher.", "Some polarisation reaches 1 per μm at 8.50 eV, and at 9.05 eV all of them do, a spread of 0.55 eV. By axis, it is first reached at 8.53 eV along a, 8.91 eV along b and 8.50 eV along c. In between, the strongest absorption falls back to 0.91 per μm, at 8.89 eV.", "Up to 15 eV, the mean ε₂, smoothed by 0.1 eV, has peaks of 1.7 at 9.9 eV, 2.6 at 11.8 eV and 1.5 at 14.4 eV."]}, "run_times": {"this_property": ["HSE06 single point with band energies (18 atoms, 16 k-points, bands at 3 k-points): 15 s on 16 vCPUs (Intel Xeon).", "r²SCAN single point with independent-particle optics (18 atoms, 4×4×4 k-mesh, 165 bands, k·p interpolation between the k-points): 48 s on 4 vCPUs (AMD EPYC).", "r²SCAN single point with independent-particle optics (18 atoms, 4×4×4 k-mesh, 1 k-point for the optics, 67 empty bands): 13 s on 4 vCPUs (AMD EPYC).", "Together these used 8.1 vCPU-minutes."]}}